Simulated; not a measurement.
{"formula": "Rb2HgHfI6", "space_group": "R-3", "property": "orbital make-up of the electronic states", "method": {"name": "r²SCAN+rVV10, with Löwdin's projections of the states", "program": "our DFT code", "known_error": "In our tests on 61 crystals, our DFT code and VASP agreed within 0.05 eV on a centre and 1 point on a share nine times in ten, but another choice of orbitals often changes a share by 10 to 60% of itself, and typically moves a centre by 0.1 eV, or by 0.3 for an early metal's d and 0.7 for a metal's p."}, "notes": ["Our DFT code projects the states on free atoms' orbitals, made orthogonal by Löwdin's method, and our own script averages over energy, so counts and shares are approximate.", "A shell's centre is the mean energy of the middle 80% of its filled states, over all its element's atoms, and its marks are the means around their 10% and 90% points. Its count includes its share of the bonds, so a formally empty shell has one too.", "Energies are from the valence-band top, and states are counted down to −17 eV. A shell may have gaps between its marks, so its centre is a mean and needn't be a level. Weight in a distant band can pull a mark far out, and the centre too.", "The shares of the highest filled and the lowest empty state are means over any states that are degenerate with them. Those within 0.3 eV can differ, since a flatter band nearby can outweigh that state.", "The remaining notes are on the crystal's structure and ground state.", "The gap of a halide in r²SCAN+rVV10 is typically 25 to 35% too narrow, by our tests.", "With spin–orbit coupling a gap in r²SCAN+rVV10 is usually too narrow, so it needn't be nearer the real one than the gap without."], "caution": "Some of these results are doubtful; see the notes after them.", "values": {"filled_shells": {"Rb 4p": {"electrons_per_atom": 6.0, "centre_eV": -11.01, "lower_mark_eV": -11.1, "upper_mark_eV": -11.0}, "Hg 5d": {"electrons_per_atom": 10.0, "centre_eV": -5.01, "lower_mark_eV": -5.1, "upper_mark_eV": -4.9}, "Hf 5d": {"electrons_per_atom": 2.6, "centre_eV": null, "lower_mark_eV": null, "upper_mark_eV": -1.8}, "I 5p": {"electrons_per_atom": 5.4, "centre_eV": -2.12, "lower_mark_eV": -3.5, "upper_mark_eV": -1.0}}, "shares_within_0.3_eV_of_the_valence_band_top_percent": {"I 5p": 50, "Hf 5d": 3, "the rest": 46}, "shares_within_0.3_eV_of_the_conduction_band_bottom_percent": {"Hf 5d": 75, "I 5p": 13, "the rest": 11}, "shares_of_the_highest_filled_state_percent": {"I 5p": 52, "the rest": 48}, "shares_of_the_lowest_empty_state_percent": {"Hf 5d": 71, "I 5p": 5, "the rest": 24}}, "structure": {"cell": {"a": 9.243, "c": 17.469}, "sites": [["Rb", "6c", 0, 0, 0.2245], ["Hg", "3a", 0, 0, 0], ["Hf", "3b", 0, 0, 0.5], ["I", "18f", 0.035, 0.2686, 0.5929]], "relaxed_in": "r²SCAN+rVV10", "starting_structure": "a calculated one from the Alexandria database"}, "ground_state": {"method": "r²SCAN+rVV10", "program": "our DFT code", "energy_above_hull_meV_per_atom": 84, "magnetic_order": "none"}, "notes_on_the_results": {"notes": ["Part of Hf 5d lies far down, among the s bands, which pull its lower mark down to −9.6 eV, and can pull its centre too, which comes out at −3.25 eV, so neither is given as a value.", "The highest energy at which Rb 4p holds most of the states is −10.93 eV, and the next band begins 5.80 eV above that.", "The rest of the states lies in shells that aren't named, such as most elements' outer s, or in no orbital, as between the atoms. At the valence-band top it is so large that the named shells are a poor description. Most metals' empty p shells aren't projected on, so their neighbours' counts and shares take in part of that weight.", "These states are calculated without spin–orbit coupling, which would split Hf 5d, Hg 5d, I 5p and Rb 4p.", "The remaining notes are on the crystal's structure and ground state.", "The crystal's relaxation began in space group R3 with 10 atoms in the primitive cell, and ended within 0.03 Å of the higher symmetry of space group R-3."]}, "run_times": {"this_property": ["Our DFT code, r²SCAN+rVV10 single point with density of states (10 atoms, 4×4×4 k-mesh, 8×8×8 k-mesh for the density of states): 1.7 min on 16 vCPUs (Intel Xeon)."]}}